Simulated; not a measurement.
{"formula": "Gd6IrCl11", "space_group": "C2/m", "property": "electric field gradients and quadrupole couplings", "method": {"name": "r²SCAN+rVV10", "program": "dft", "known_error": "These runs use the DFT code's usual PAW data, as the ground state did."}, "notes": ["The gradients are for atoms at rest. Vzz is the tensor's principal value of largest size. A coupling is the size of eQVzz/h, for the isotope's tabulated quadrupole moment Q (Stone, IAEA, INDC(NDS)-0833, 2021). A site's number counts its element's sites in the structure's order.", "Spin–orbit coupling is left out, which can move the gradients at and beside Gd and Ir. In our tests it moved some heavy elements' by next to nothing, and Bi's in Bi₂Se₃ by over half.", "The gradient at Gd1 and Gd2 is less sure than the known error says: in our tests on three metals, Gd's was 0.4 to 1.6 times the measured one.", "The gradients are those of the magnetic state, whose order, uneven filling of the orbitals or slight distortion can give a site a gradient or an asymmetry that the structure's symmetry forbids. Where it makes a site's atoms differ, the largest is given. An NQR line leaves out the hyperfine field of that order, which would split it.", "The remaining notes are on the crystal's structure and ground state.", "With spin–orbit coupling a gap in r²SCAN+rVV10 is usually too narrow, so it needn't be nearer the real one than the gap without.", "r²SCAN+rVV10 can choose the wrong magnetic order, or give one to a crystal that really has none."], "caution": "Some of these results are doubtful; see the notes after them.", "structure": {"cell": {"a": 10.156, "b": 12.358, "c": 7.11, "beta": 95.04}, "sites": [["Gd", "4i", 0.1935, 0, 0.2427], ["Gd", "8j", 0.1392, 0.1544, 0.7725], ["Ir", "2a", 0, 0, 0], ["Cl", "2c", 0, 0, 0.5], ["Cl", "4i", 0.3111, 0, 0.6315], ["Cl", "8j", 0.1218, 0.2201, 0.3636], ["Cl", "8j", 0.1505, 0.3576, 0.9365]], "relaxed_in": "r²SCAN+rVV10", "starting_structure": "a guess, made by putting other elements into another crystal's structure, and relaxing or resizing it with learned potentials"}, "values": {"sites": {"Gd1": {"Vzz_1e21_V_per_m2": -4.76, "asymmetry": 0.86, "isotope": "155Gd", "quadrupole_coupling_size_MHz": 146, "highest_NQR_line_MHz": 81.7}, "Gd2": {"Vzz_1e21_V_per_m2": -9.95, "asymmetry": 0.7, "isotope": "155Gd", "quadrupole_coupling_size_MHz": 305, "highest_NQR_line_MHz": 165}, "Ir": {"Vzz_1e21_V_per_m2": 107, "asymmetry": 0.07, "Vzz_axis": "towards a neighbouring Gd", "isotope": "191Ir", "quadrupole_coupling_size_MHz": 2114, "highest_NQR_line_MHz": 1058}, "Cl1": {"Vzz_1e21_V_per_m2": 3.14, "asymmetry": 0.36, "isotope": "35Cl", "quadrupole_coupling_size_MHz": 6.2, "highest_NQR_line_MHz": 3.17}, "Cl2": {"Vzz_1e21_V_per_m2": -2.76, "asymmetry": 0.69, "isotope": "35Cl", "quadrupole_coupling_size_MHz": 5.45, "highest_NQR_line_MHz": 2.93}, "Cl3": {"Vzz_1e21_V_per_m2": 1.59, "asymmetry": 0.75, "isotope": "35Cl", "quadrupole_coupling_size_MHz": 3.14, "highest_NQR_line_MHz": 1.71}, "Cl4": {"Vzz_1e21_V_per_m2": -4.3, "asymmetry": 0.52, "isotope": "35Cl", "quadrupole_coupling_size_MHz": 8.49, "highest_NQR_line_MHz": 4.43}}}, "ground_state": {"method": "r²SCAN+rVV10", "program": "dft", "energy_above_hull_meV_per_atom": 5, "magnetic_order": "antiferromagnetic"}, "notes_on_the_results": {"notes": ["By Löwdin's projections in the DFT code, Ir's d orbitals hold 7.96 electrons, and dxy + dx²−y² − (dxz + dyz)/2 − dz² is +0.07, with z along the axis of Vzz. These counts move charge from anions to cations, so they compare only between sites with like neighbours, and to about 0.03 electron. A positive imbalance makes Vzz more positive, but uneven p orbitals, which aren't counted, often outweigh it.", "The gradient at Ir is less sure than the known error says.", "Where the asymmetry is near 1, Vzz's sign and axis say little.", "The remaining notes are on the crystal's structure and ground state.", "At its size, the gap in r²SCAN+rVV10 is typically 20 to 40% too narrow, by our tests, and can be under half the real one."]}, "run_times": {"this_property": ["r²SCAN+rVV10 single point with electric field gradients (18 atoms, 96 k-points, spin-polarised): 96 s on 16 vCPUs (Intel Xeon).", "r²SCAN+rVV10 single point (18 atoms, 96 k-points, spin-polarised): 6.8 min on 16 vCPUs (Intel Xeon).", "Together these used 2.2 vCPU-hours."]}}